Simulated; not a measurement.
{"formula": "Ba2PtBi3", "space_group": "Fmmm", "property": "orbital make-up of the electronic states", "method": {"name": "r²SCAN+rVV10, with Löwdin's projections of the states", "program": "our DFT code", "known_error": "In our tests on 61 crystals, our DFT code and VASP agreed within 0.05 eV on a centre and 1 point on a share nine times in ten, but another choice of orbitals often changes a share by 10 to 60% of itself, and typically moves a centre by 0.1 eV, or by 0.3 for an early metal's d and 0.7 for a metal's p."}, "notes": ["Our DFT code projects the states on free atoms' orbitals, made orthogonal by Löwdin's method, and our own script averages over energy, so counts and shares are approximate.", "A shell's centre is the mean energy of the middle 80% of its filled states, over all its element's atoms, and its marks are the means around their 10% and 90% points. Its count includes its share of the bonds, so a formally empty shell has one too.", "Energies are from the Fermi level, and states are counted down to −12 eV, or −17 for Ba 5p, Bi 6s and Bi 6p. A shell may have gaps between its marks, so its centre is a mean and needn't be a level. Weight in a distant band can pull a mark far out, and the centre too.", "Densities of states are of both spins, and are converged to about 5%, except beside narrow peaks and in dips. Those at the Fermi level are averaged over about 0.1 eV, so beside a steep edge they take in its tail.", "The rest of the states lies in shells that aren't named, such as most elements' outer s, or in no orbital, as between the atoms. Most metals' empty p shells aren't projected on, so their neighbours' counts and shares take in part of that weight.", "The empty d shell of Ba is projected on for the shares, and not for the counts.", "The d shell of Ba is wide enough to take in part of the neighbours' states, so its weight at the Fermi level can be too high.", "These states are calculated without spin–orbit coupling, which would split Ba 5p, Bi 6p and Pt 5d."], "structure": {"cell": {"a": 9.759, "b": 9.839, "c": 17.693}, "sites": [["Ba", "8f", 0.25, 0.25, 0.25], ["Ba", "8h", 0, 0.2444, 0], ["Pt", "8i", 0, 0, 0.1345], ["Bi", "8i", 0, 0, 0.2896], ["Bi", "16n", 0.2376, 0, 0.4093]], "relaxed_in": "r²SCAN+rVV10", "starting_structure": "a calculated one from the Alexandria database"}, "values": {"filled_shells": {"Ba 5p": {"electrons_per_atom": 6.0, "centre_eV": -13.87, "lower_mark_eV": -14.0, "upper_mark_eV": -13.5}, "Pt 5d": {"electrons_per_atom": 9.3, "centre_eV": -2.72, "lower_mark_eV": -3.8, "upper_mark_eV": -1.3}, "Bi 6s": {"electrons_per_atom": 1.8, "centre_eV": -10.82, "lower_mark_eV": -12.1, "upper_mark_eV": -7.3}, "Bi 6p": {"electrons_per_atom": 3.8, "centre_eV": -2.34, "lower_mark_eV": -5.3, "upper_mark_eV": -0.5}}, "states_at_the_fermi_level_per_eV_per_atom": 0.51, "mean_states_per_eV_per_atom_in_ranges_from_the_fermi_level": {"−1.5 to 0 eV": 0.7, "−0.3 to 0 eV": 0.45, "0 to 0.3 eV": 0.53, "0 to 1.5 eV": 0.43}, "shares_at_the_fermi_level_percent": {"Bi 6p": 56, "Ba 5d": 24, "Pt 5d": 10, "Bi 6s": 3, "the rest": 6}, "states_at_the_fermi_level_per_eV_per_atom_of_its_element": {"Ba 5d": 0.37, "Pt 5d": 0.29, "Bi 6s": 0.035, "Bi 6p": 0.57}}, "ground_state": {"method": "r²SCAN+rVV10", "program": "our DFT code", "energy_above_hull_meV_per_atom": 98, "magnetic_order": "none"}, "notes_on_the_results": {"notes": ["Within 1.5 eV of the Fermi level the density of states, per eV and atom and averaged over about 0.1 eV, is highest (0.93) at −1.10 eV. It stays above half of that from −1.68 to −0.48 eV, which reaches beyond those 1.5 eV. Within 1.5 eV of the Fermi level it is lowest (0.22) at +0.85 eV."]}, "run_times": {"this_property": ["Our DFT code, r²SCAN+rVV10 single point with density of states, 2 runs (12 atoms, 6×6×6 k-mesh, 10×10×10 k-mesh for the density of states): 96 s to 2.2 min each on 16 vCPUs (Intel Xeon).", "Of these, the runs added for the analysis of the shells (methods run: r²SCAN+rVV10) used 35 vCPU-minutes.", "Of these, the runs added for the analysis of the Fermi level (methods run: r²SCAN+rVV10) used 26 vCPU-minutes.", "A calculation may also rest on runs that weren't added for it."]}}